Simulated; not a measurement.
{"formula": "NaGdCl4", "space_group": "P-1", "property": "lattice thermal conductivity", "of": {"temperature_K": 300}, "method": {"name": "the phonons' Boltzmann equation with three-phonon, four-phonon and isotope scattering but none by spins, and wave-like tunnelling between branches, on forces from r²SCAN+rVV10", "program": "The DFT code, phono3py 4.13 and FourPhonon 1.3, with our own scripts for the force constants", "known_error": "In our test of r²SCAN near 300 K on 7 crystals with such strongly damped phonons, it was typically a factor of 1.4 from the measured value, and mostly too low. None of those was a metal or a magnet, or held hydrogen."}, "notes": ["The crystal is taken as perfectly ordered, and any mixing of its elements on one kind of site, as in a solid solution, would usually lower the conductivity, and greatly if their masses differ widely.", "The conductivity is a mean over directions, for the perfect lattice as it is at 0 K, whether or not that survives to this temperature.", "The force constants were fitted to the forces in 70 randomly displaced supercells, with Born charges found by perturbation theory with PBEsol, on the crystal as relaxed in that.", "The forces are those of the antiferromagnetic state that was calculated, at 0 K. Heat that the spins carry is left out, and so is their scattering of phonons. That scattering would lower the lattice's part, above all where the spins are disordered. In our test at 300 K, MnF₂, MnO and MnTe, and NiO and Fe₂O₃ with a U, came out at 0.7 to 1.4 times their measured conductivities, but Cr₂O₃ at 3.4 times.", "The strongest bonds set the cubic forces' share, which says little of a loosely held atom.", "The carriers' medians are weighted by the heat that each mode carries, and that of the free path needn't be the product of the other two. These medians follow whichever modes still carry the heat, so more scattering can raise them.", "Branches are counted from the lowest at each wavevector.", "The phonons' mesh has 729 wavevectors, and a listed mode's share of the heat is that of all its equivalent wavevectors together. The modes nearest Γ also stand for the longer waves that the mesh misses, so their shares, and those of the lowest frequencies, depend on the mesh.", "Tunnelling between branches is in the conductivity, and is left out of the shares of the heat and of the medians.", "An element's sites are numbered in the order in which the structure lists them.", "The heat capacity and the diffusivity too are the vibrations' alone.", "Wavevectors q are in the reciprocal axes of the conventional cell.", "The remaining notes are on the crystal's structure and ground state.", "The gap of a halide in r²SCAN+rVV10 is typically 25 to 35% too narrow, by our tests.", "r²SCAN+rVV10 can choose the wrong magnetic order, or give one to a crystal that really has none."], "caution": "Some of these results are doubtful; see the notes after them.", "structure": {"cell": {"a": 6.517, "b": 6.684, "c": 6.936, "alpha": 89.78, "beta": 88.49, "gamma": 80.25}, "sites": [["Na", "2i", 0.2234, 0.1899, 0.0434], ["Gd", "2i", 0.2114, 0.7014, 0.443], ["Cl", "2i", 0.0589, 0.497, 0.7504], ["Cl", "2i", 0.0861, -0.0042, 0.7177], ["Cl", "2i", 0.3987, 0.7833, 0.1233], ["Cl", "2i", 0.4221, 0.3032, 0.3836]], "relaxed_in": "r²SCAN+rVV10", "starting_structure": "a calculated one from the Materials Project"}, "values": {"conductivity_W_per_m_K": 0.82, "conductivity_by_axis_W_per_m_K": {"a": 0.79, "b": 0.9, "c": 0.72}, "principal_conductivities_W_per_m_K": [0.65, 0.76, 1.1], "isotopically_pure_conductivity_W_per_m_K": 0.83, "conductivity_in_100_nm_grains_W_per_m_K": 0.73, "conductivity_by_axis_within_one_100_nm_grain_W_per_m_K": {"a": 0.68, "b": 0.81, "c": 0.64}, "frequency_below_which_heat_is_carried_in_100_nm_grains_cm-1": {"50%": 37, "90%": 179}, "percent_of_heat_by_the_lowest_three_branches_in_100_nm_grains": 71, "lattice_thermal_diffusivity_mm2_per_s": 0.52, "isochoric_heat_capacity_MJ_per_m3_K": 1.59, "heat_carriers": {"median_free_path_nm": 9.3, "median_speed_km_per_s": 1.7, "median_lifetime_ps": 4.8, "percent_of_heat_capacity_that_carries_half_the_heat": 0.94}, "frequency_below_which_heat_is_carried_cm-1": {"50%": 34, "90%": 155}, "percent_of_heat_by_frequency_cm-1": {"0 to 25": 35, "25 to 50": 38, "50 to 75": 8, "75 to 100": 4, "100 to 125": 3, "125 to 150": 2, "150 to 175": 2, "175 to 200": 3, "200 to 225": 2, "over 225": 3}, "percent_of_heat_by_branch": {"1": 24, "2": 26, "3": 26, "4": 2, "5": 2, "6": 1, "7 to 36": 19}, "modes_that_carry_the_most_heat": [{"branch": 3, "at": "q = (1/9, 0, 0)", "equivalent_wavevectors": 2, "frequency_cm-1": 21, "speed_km_per_s": 3.8, "lifetime_ps": 23, "percent_of_heat": 3.9}, {"branch": 3, "at": "q = (0, 1/9, 0)", "equivalent_wavevectors": 2, "frequency_cm-1": 20, "speed_km_per_s": 3.5, "lifetime_ps": 20, "percent_of_heat": 2.9}, {"branch": 3, "at": "q = (0, 0, 1/9)", "equivalent_wavevectors": 2, "frequency_cm-1": 20, "speed_km_per_s": 3.6, "lifetime_ps": 18, "percent_of_heat": 2.5}, {"branch": 2, "at": "q = (0, 1/9, 0)", "equivalent_wavevectors": 2, "frequency_cm-1": 11, "speed_km_per_s": 2.0, "lifetime_ps": 41, "percent_of_heat": 1.9}, {"branch": 1, "at": "q = (1/9, 0, 0)", "equivalent_wavevectors": 2, "frequency_cm-1": 10, "speed_km_per_s": 1.7, "lifetime_ps": 35, "percent_of_heat": 1.3}, {"branch": 3, "at": "q = (1/9, −1/9, 0)", "equivalent_wavevectors": 2, "frequency_cm-1": 34, "speed_km_per_s": 3.6, "lifetime_ps": 9.8, "percent_of_heat": 1.2}, {"branch": 2, "at": "q = (1/9, 0, −1/9)", "equivalent_wavevectors": 2, "frequency_cm-1": 18, "speed_km_per_s": 2.2, "lifetime_ps": 21, "percent_of_heat": 1.1}, {"branch": 2, "at": "q = (1/9, 1/9, 0)", "equivalent_wavevectors": 2, "frequency_cm-1": 15, "speed_km_per_s": 2.1, "lifetime_ps": 19, "percent_of_heat": 0.9}], "heat_capacity_weighted_anharmonic_linewidth_percent_of_frequency": 6.4, "cubic_forces_at_classical_thermal_displacements_percent_of_harmonic": 22, "four_phonon_percent_of_heat_carrying_phonons_scattering": 15, "tunnelling_percent_of_conductivity": 27}, "ground_state": {"method": "r²SCAN+rVV10", "program": "dft", "energy_above_hull_meV_per_atom": 8, "magnetic_order": "antiferromagnetic", "kind_of_order_is_decided_in_this_method": false}, "notes_on_the_results": {"notes": ["The direction of the lowest principal value lies 45° from a.", "The conductivity would be 14% higher without four-phonon scattering, and unchanged in the relaxation-time approximation.", "Our own correction for the longest sound waves, which phono3py's mesh samples poorly, gives 10% of the conductivity.", "The grains' walls are taken to scatter every phonon. The conductivity in grains includes 0.22 W/(m K) of tunnelling, which was calculated again with the walls' scattering added to the modes' widths. The values by axis within one grain include tunnelling.", "Tunnelling isn't calculated again for the mean values without four-phonon scattering and with one isotope of each element, but is held at 0.22 W/(m K).", "By the fitted force constants, the lowest optical mode at Γ is 60 cm⁻¹, with 92% of its kinetic energy on Cl (55% on Cl3 and 25% on Cl4); and the lowest mode of the waves that double the cell, at q = (0, 0, 1/2), is 31 cm⁻¹, moving the atoms mostly along b, with 61% of its kinetic energy on Gd and 38% on Cl (12% on Cl4 and 11% on Cl2). Under 40 cm⁻¹ the fit can be off by tens of cm⁻¹, and can hide a weak instability. A mode can be low because its atoms are heavy, so these shares needn't show which atom is held most loosely.", "At 300 K its phonons are strongly damped. Heat then also shifts their frequencies, which is left out, and can change the value by a third or more.", "A separate calculation of its harmonic spectrum, by frozen waves, found no imaginary mode at its own wavevectors.", "The remaining notes are on the crystal's structure and ground state.", "The magnetic order is undecided, since the lowest states are too close to rank with confidence."]}, "run_times": {"this_property": ["Drawing of randomly displaced supercells: 2 s on 4 vCPUs (AMD EPYC).", "r²SCAN+rVV10 single point, 74 runs (spin-polarised): from 15 s (72 atoms, 1 k-point) to 1.7 min (120 atoms, 4 k-points) on 16 vCPUs (AMD EPYC), summing to 53 min.", "PBEsol single point (24 atoms, 16 k-points, spin-polarised): 29 s on 4 vCPUs (AMD EPYC).", "PBEsol single point (24 atoms, 72 k-points, spin-polarised): 21 s on 16 vCPUs (AMD EPYC).", "PBEsol relaxation (24 atoms, 16 k-points, spin-polarised, 8 steps): 18 s on 16 vCPUs (AMD EPYC).", "PBEsol single point with band energies, 2 runs (24 atoms, 72 k-points, spin-polarised): 15 s (bands at 7 k-points) and 58 s (bands at 94 k-points) on 16 vCPUs (AMD EPYC).", "PBEsol DFPT permittivity and Born charges with their ground state (24 atoms, 32 k-points, further k-points of its own for the field's response, spin-polarised): 90 s on 16 vCPUs (AMD EPYC).", "phono3py and FourPhonon, phonon Boltzmann transport with three-phonon scattering and randomly sampled four-phonon processes, after a fit of force constants to given forces (12 atoms, 729 three-phonon q-points): 9.4 min on 16 vCPUs (AMD EPYC).", "Together these used 17 vCPU-hours."]}}